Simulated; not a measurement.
{"material": "ZrCr₂ on AlGaN₂(10-10)", "family": "contacts to nitride semiconductors", "design": {"semiconductor": "AlGaN2", "face": "(10-10)", "contact": "ZrCr2"}, "name": "ZrCr₂ on AlGaN₂(10-10)", "semiconductor": "AlGaN2", "semiconductor_face": "(10-10)", "contact": "ZrCr2", "contact_structure": "relaxed from COD 1524738", "contact_space_group": "Fd-3m", "spin": "none, so any magnetic order is left out", "terminating_element": null, "segregated_element": null, "method": "Periodic cells of alternating semiconductor and contact, each with two interfaces and its own orientation of the contact, which takes the strain. The learned potential PET-MAD chose each cell's endings and arrangement. Our DFT code then relaxed all but the semiconductor's middle in r²SCAN (PAW, 480 eV). A barrier joins r²SCAN's Fermi level to the bulk's HSE06 band edges through the electrostatic potential in that middle, with spin–orbit coupling in the valence edge. It is the named face's, and the interface energy is the mean of that face's and the opposite one's. The interface energy is against the bulk semiconductor and the strained contact, whose strain energy is the learned potential's, at the chemical potentials given, which are in the middle of any range that is left free, and against the pure element for any added atoms. That with no reservoir has each cell at the potentials that favour it least, of those that the two crystals allow with the difference between the two mixed elements held as given. A relaxation has settled once its forces are under 0.12 eV/Å and the next step promises under 0.03 eV, or once they are under 0.35 eV/Å and two steps have gained under 0.03 eV.", "check_against_measurements": {"summary": "This method failed its comparison with measurements on such contacts. Against published electron barriers of 13 contacts on GaN and AlN, it was 1.16 eV off (root mean square), though studies of n-type and p-type layers differ by more than that among themselves. Within one study, the difference between two contacts was 1.00 eV off, which is worse than the 0.42 eV of predicting none. AlGaN₂, BN, most compounds and interface energies are unchecked. That comparison came before the search was made to favour stoichiometric faces, and a rerun of most of its cases was still worse than predicting none. The calculated gaps of GaN and AlN are 3.15 and 5.61 eV, against a measured 3.43 (Liu et al., MRS Proceedings) and 6.02 (Physical Review B 82, 075208, 2010). So these values are this method's, and aren't known to be a real contact's.", "properties": {}}, "notes": ["this face is nonpolar, but the ordered crystal's two sides differ, so the barrier is one side's, and is rough, as the potential's slope in the semiconductor's middle is followed in a straight line to the face", "every interface is clean and at 0 K; the search lets the outer 3 to 4 Å of each crystal mix, which for a reactive metal can take up most or all of the contact, as that may be only 11 Å thick", "the search is short and can miss the lowest arrangement, and the barriers have no image lowering or band bending", "the k-mesh is shifted to leave out the zone's centre, so states at a band's very edge aren't sampled; a negative barrier means that the Fermi level lies in the band, and its size is rough", "VASP supplied the band edges' small steps from the k-mesh to the true extrema, and the spin–orbit shift", "the two mixed elements' chemical potentials differ as the energies of formation of AlN and GaN do, or as nearly as the contact allows", "in choosing the cells, any more or less N than a stoichiometric face has was priced at whichever end of the semiconductor's range of chemical potentials favours it least", "AlGaN₂ is an ordered crystal, which stands for the alloy with equal parts"], "caution": "Some of these results are doubtful; see the notes after them.", "electron_barrier_eV": 1.78, "hole_barrier_eV": 2.4, "hse06_band_gap_eV": 4.18, "interface_energy_J_per_m2": 0.45, "interface_energy_with_no_reservoir_J_per_m2": 0.77, "values_are": "means over the cells", "cells_without_a_result": 0, "barrier_standard_error_eV": 0.27, "barrier_standard_error_is": "from the 0.27 eV by which such a contact's cells usually scatter", "chemical_potentials_against_the_elements_eV": {"Al": -2.6, "Ga": -0.65, "N": -0.65, "Zr": 0.0, "Cr": 0.0}, "cells": [{"contact_face": "(100)", "contact_strains_percent": [1.4, -6.1], "area_angstrom2": 48.1, "formula": "Al27Cr32Ga30N60Zr19", "electron_barrier_eV": 1.78, "hole_barrier_eV": 2.4, "interface_energy_J_per_m2": 0.45, "rough_electron_barrier_at_the_opposite_face_eV": 1.54, "k_mesh": [6, 4, 1], "largest_force_eV_per_angstrom": 0.083, "relaxation_settled": true, "thickest_mixed_layer_angstrom": 2.7, "contact_atoms": 51, "contact_atoms_over_3.6_angstrom_from_the_semiconductors": 28, "structure_from_the_learned_potential": {"lattice_angstrom": [[0.0, 5.098, 0.0], [-9.436, 0.0, 0.0], [-4.201, 0.43, 42.832]], "species": ["Cr", "Cr", "Cr", "Cr", "Zr", "Zr", "Cr", "Cr", "Ga", "Cr", "N", "Zr", "Zr", "Ga", "Cr", "N", "N", "Ga", "N", "Zr", "Al", "N", "N", "Al", "N", "Al", "N", "Ga", "N", "Ga", "N", "Ga", "N", "Al", "Al", "N", "Al", "N", "N", "N", "N", "Ga", "Ga", "Ga", "Al", "N", "Al", "N", "Al", "N", "Ga", "N", "Ga", "N", "Ga", "N", "Al", "N", "Al", "N", "Al", "N", "Ga", "N", "Ga", "N", "Ga", "N", "Al", "N", "Al", "N", "Al", "N", "Ga", "N", "Ga", "N", "Ga", "N", "Al", "N", "Al", "N", "Al", "N", "Ga", "N", "Ga", "N", "Ga", "N", "Al", "N", "Al", "N", "Al", "N", "Ga", "N", "Ga", "N", "Ga", "N", "Al", "Al", "Al", "N", "N", "N", "N", "N", "Ga", "Ga", "N", "Ga", "Al", "Al", "N", "N", "Al", "N", "N", "N", "N", "Ga", "Ga", "Ga", "Zr", "Zr", "N", "N", "Cr", "Cr", "Cr", "Cr", "Zr", "Zr", "Cr", "Cr", "Cr", "Cr", "Zr", "Zr", "Cr", "Cr", "Cr", "Cr", "Zr", "Zr", "Cr", "Cr", "Cr", "Cr", "Zr", "Zr", "Cr", "Cr", "Cr", "Cr", "Zr", "Zr", "Cr", "Cr", "Cr", "Cr", "Zr", "Zr"], "cartesian_positions_angstrom": [[-7.139, 4.494, -17.646], [-0.169, 4.536, -17.609], [-4.824, 4.658, -17.602], [-2.471, 4.681, -17.554], [-1.338, 2.05, -16.7], [-6.003, 1.953, -16.687], [-8.315, 0.602, -15.959], [-3.594, 3.505, -15.853], [-8.394, 3.159, -15.694], [-3.685, 0.844, -15.511], [-4.915, 2.522, -14.897], [-5.966, 4.436, -14.824], [-1.297, 4.873, -14.571], [-2.228, 2.396, -13.991], [-7.982, 1.091, -13.921], [-3.128, 0.711, -13.333], [-6.357, 0.515, -13.109], [-9.383, 2.842, -13.099], [-9.407, 0.532, -13.032], [-4.84, 1.982, -12.907], [-3.119, 5.034, -11.478], [-3.255, 3.155, -11.468], [-6.199, 3.116, -11.407], [-6.329, 4.976, -11.323], [-9.415, 3.218, -11.249], [-9.428, 5.102, -11.228], [-4.706, 0.583, -10.542], [-1.652, 2.525, -10.512], [-1.619, 0.558, -10.478], [-7.79, 2.498, -10.462], [-7.838, 0.542, -10.4], [-4.697, 2.581, -10.281], [-1.593, 3.194, -8.679], [-1.592, 5.09, -8.637], [-4.71, 5.124, -8.63], [-7.846, 3.187, -8.643], [-7.857, 5.079, -8.59], [-4.715, 3.235, -8.544], [-3.148, 0.588, -7.729], [-0.013, 0.566, -7.736], [-6.279, 0.582, -7.721], [-0.008, 2.536, -7.749], [-3.117, 2.547, -7.687], [-6.31, 2.541, -7.68], [-6.286, 0.01, -5.888], [-6.293, 3.217, -5.892], [-3.145, 0.012, -5.893], [-3.142, 3.218, -5.896], [-9.44, 0.004, -5.9], [-9.438, 3.204, -5.93], [-7.864, 2.55, -4.994], [-7.864, 0.584, -4.994], [-4.718, 2.55, -4.994], [-4.718, 0.584, -4.994], [-1.573, 2.55, -4.994], [-1.573, 0.584, -4.994], [-4.718, 0.012, -3.178], [-4.718, 3.217, -3.178], [-1.573, 0.012, -3.178], [-1.573, 3.217, -3.178], [-7.864, 0.012, -3.178], [-7.864, 3.217, -3.178], [-6.291, 2.55, -2.27], [-6.291, 0.584, -2.27], [-3.145, 2.55, -2.27], [-3.145, 0.584, -2.27], [-9.436, 2.55, -2.27], [-9.436, 0.584, -2.27], [-3.145, 0.012, -0.454], [-3.145, 3.217, -0.454], [-9.436, 0.012, -0.454], [-9.436, 3.217, -0.454], [-6.291, 0.012, -0.454], [-6.291, 3.217, -0.454], [-4.718, 2.55, 0.454], [-4.718, 0.584, 0.454], [-1.573, 2.55, 0.454], [-1.573, 0.584, 0.454], [-7.864, 2.55, 0.454], [-7.864, 0.584, 0.454], [-1.573, 0.012, 2.27], [-1.573, 3.217, 2.27], [-7.864, 0.012, 2.27], [-7.864, 3.217, 2.27], [-4.718, 0.012, 2.27], [-4.718, 3.217, 2.27], [-3.145, 2.55, 3.178], [-3.145, 0.584, 3.178], [-9.436, 2.55, 3.178], [-9.436, 0.584, 3.178], [-6.291, 2.55, 3.178], [-6.291, 0.584, 3.178], [-9.436, 0.012, 4.994], [-9.436, 3.217, 4.994], [-6.291, 0.012, 4.994], [-6.291, 3.217, 4.994], [-3.145, 0.012, 4.994], [-3.145, 3.217, 4.994], [-1.578, 2.554, 5.911], [-1.582, 0.587, 5.906], [-7.863, 2.556, 5.891], [-7.864, 0.596, 5.868], [-4.712, 2.554, 5.911], [-4.709, 0.587, 5.906], [-7.862, 5.115, 7.639], [-1.608, 5.109, 7.706], [-4.682, 5.109, 7.706], [-7.863, 3.225, 7.734], [-4.694, 3.214, 7.759], [-1.595, 3.214, 7.758], [0.003, 0.608, 8.517], [-6.293, 0.608, 8.518], [-0.01, 2.564, 8.629], [-6.28, 2.564, 8.629], [-3.145, 0.563, 8.696], [-3.144, 2.535, 8.726], [-9.413, 5.108, 10.24], [-6.312, 5.108, 10.242], [-6.28, 3.232, 10.506], [-0.008, 3.233, 10.505], [-3.143, 5.072, 10.545], [-3.144, 3.171, 10.596], [-7.864, 0.605, 11.218], [-4.822, 0.548, 11.307], [-1.466, 0.549, 11.306], [-7.862, 2.576, 11.387], [-4.726, 2.528, 11.575], [-1.56, 2.529, 11.577], [-0.143, 5.121, 12.97], [-6.14, 5.124, 12.974], [-7.861, 3.613, 13.287], [-7.86, 1.132, 13.803], [-2.168, 2.543, 14.238], [-4.107, 2.542, 14.242], [-6.621, 2.472, 14.331], [-9.099, 2.468, 14.335], [-3.138, 5.064, 14.975], [-7.861, 4.902, 15.42], [-5.448, 3.76, 16.076], [-0.835, 3.759, 16.077], [-5.454, 1.158, 16.111], [-0.826, 1.155, 16.113], [-7.858, 2.439, 17.074], [-3.14, 2.488, 16.947], [-4.311, 5.032, 17.861], [-9.039, 5.013, 18.002], [-6.68, 5.014, 18.005], [-1.975, 5.03, 17.862], [-5.486, 2.479, 18.851], [-0.795, 2.475, 18.847], [-3.143, 1.196, 19.717], [-7.859, 1.213, 19.808], [-3.142, 3.76, 19.71], [-7.858, 3.74, 19.808], [-5.488, 5.029, 20.664], [-0.796, 5.024, 20.656], [-1.98, 2.462, 21.562], [-6.669, 2.491, 21.611], [-4.315, 2.469, 21.572], [-9.047, 2.487, 21.6], [-3.146, 5.001, 22.5], [-7.858, 5.054, 22.525], [-0.796, 3.736, 23.404], [-5.489, 3.759, 23.428], [-0.76, 1.204, 23.386], [-5.532, 1.215, 23.421], [-3.15, 2.416, 24.285], [-7.862, 2.547, 24.33]]}, "structure_relaxed_in_r2scan": {"lattice_angstrom": [[0.0, 5.098, 0.0], [-9.436, 0.0, 0.0], [-4.191, 0.497, 42.862]], "species": ["Cr", "Cr", "Cr", "Cr", "Zr", "Zr", "Cr", "Cr", "Ga", "Cr", "N", "Zr", "Zr", "Ga", "Cr", "N", "N", "Ga", "N", "Zr", "Al", "N", "N", "Al", "N", "Al", "N", "Ga", "N", "Ga", "N", "Ga", "N", "Al", "Al", "N", "Al", "N", "N", "N", "N", "Ga", "Ga", "Ga", "Al", "N", "Al", "N", "Al", "N", "Ga", "N", "Ga", "N", "Ga", "N", "Al", "N", "Al", "N", "Al", "N", "Ga", "N", "Ga", "N", "Ga", "N", "Al", "N", "Al", "N", "Al", "N", "Ga", "N", "Ga", "N", "Ga", "N", "Al", "N", "Al", "N", "Al", "N", "Ga", "N", "Ga", "N", "Ga", "N", "Al", "N", "Al", "N", "Al", "N", "Ga", "N", "Ga", "N", "Ga", "N", "Al", "Al", "Al", "N", "N", "N", "N", "N", "Ga", "Ga", "N", "Ga", "Al", "Al", "N", "N", "Al", "N", "N", "N", "N", "Ga", "Ga", "Ga", "Zr", "Zr", "N", "N", "Cr", "Cr", "Cr", "Cr", "Zr", "Zr", "Cr", "Cr", "Cr", "Cr", "Zr", "Zr", "Cr", "Cr", "Cr", "Cr", "Zr", "Zr", "Cr", "Cr", "Cr", "Cr", "Zr", "Zr", "Cr", "Cr", "Cr", "Cr", "Zr", "Zr", "Cr", "Cr", "Cr", "Cr", "Zr", "Zr"], "cartesian_positions_angstrom": [[-7.158, 4.448, -17.633], [-0.172, 4.485, -17.588], [-4.826, 4.594, -17.616], [-2.502, 4.643, -17.548], [-1.366, 2.011, -16.673], [-5.994, 1.886, -16.69], [-8.328, 0.524, -15.94], [-3.584, 3.466, -15.847], [-8.394, 3.089, -15.661], [-3.694, 0.774, -15.514], [-4.936, 2.459, -14.922], [-5.973, 4.386, -14.833], [-1.332, 4.86, -14.525], [-2.297, 2.392, -13.99], [-7.934, 1.091, -13.981], [-3.15, 0.725, -13.286], [-6.359, 0.503, -13.117], [-9.491, 2.721, -13.123], [-9.401, 0.629, -13.044], [-4.844, 1.984, -12.923], [-3.126, 5.053, -11.46], [-3.254, 3.18, -11.405], [-6.195, 3.132, -11.379], [-6.329, 4.99, -11.326], [-9.415, 3.223, -11.275], [-9.422, 5.106, -11.272], [-4.715, 0.599, -10.51], [-1.648, 2.54, -10.515], [-1.603, 0.57, -10.473], [-7.795, 2.51, -10.484], [-7.845, 0.553, -10.403], [-4.699, 2.595, -10.276], [-1.586, 3.204, -8.663], [-1.587, 5.101, -8.65], [-4.712, 5.129, -8.637], [-7.848, 3.195, -8.641], [-7.86, 5.089, -8.606], [-4.718, 3.241, -8.521], [-3.146, 0.593, -7.723], [-0.011, 0.573, -7.728], [-6.282, 0.587, -7.714], [-0.004, 2.541, -7.754], [-3.116, 2.552, -7.692], [-6.314, 2.545, -7.685], [-6.288, 0.009, -5.896], [-6.294, 3.215, -5.884], [-3.145, 0.012, -5.902], [-3.14, 3.217, -5.889], [-9.44, 0.005, -5.908], [-9.438, 3.204, -5.923], [-7.864, 2.55, -4.994], [-7.864, 0.584, -4.994], [-4.718, 2.55, -4.994], [-4.718, 0.584, -4.994], [-1.573, 2.55, -4.994], [-1.573, 0.584, -4.994], [-4.718, 0.012, -3.178], [-4.718, 3.217, -3.178], [-1.573, 0.012, -3.178], [-1.573, 3.217, -3.178], [-7.864, 0.012, -3.178], [-7.864, 3.217, -3.178], [-6.291, 2.55, -2.27], [-6.291, 0.584, -2.27], [-3.145, 2.55, -2.27], [-3.145, 0.584, -2.27], [-9.436, 2.55, -2.27], [-9.436, 0.584, -2.27], [-3.145, 0.012, -0.454], [-3.145, 3.217, -0.454], [-9.436, 0.012, -0.454], [-9.436, 3.217, -0.454], [-6.291, 0.012, -0.454], [-6.291, 3.217, -0.454], [-4.718, 2.55, 0.454], [-4.718, 0.584, 0.454], [-1.573, 2.55, 0.454], [-1.573, 0.584, 0.454], [-7.864, 2.55, 0.454], [-7.864, 0.584, 0.454], [-1.573, 0.012, 2.27], [-1.573, 3.217, 2.27], [-7.864, 0.012, 2.27], [-7.864, 3.217, 2.27], [-4.718, 0.012, 2.27], [-4.718, 3.217, 2.27], [-3.145, 2.55, 3.178], [-3.145, 0.584, 3.178], [-9.436, 2.55, 3.178], [-9.436, 0.584, 3.178], [-6.291, 2.55, 3.178], [-6.291, 0.584, 3.178], [-9.436, 0.012, 4.994], [-9.436, 3.217, 4.994], [-6.291, 0.012, 4.994], [-6.291, 3.217, 4.994], [-3.145, 0.012, 4.994], [-3.145, 3.217, 4.994], [-1.579, 2.553, 5.92], [-1.582, 0.587, 5.898], [-7.863, 2.555, 5.901], [-7.864, 0.597, 5.86], [-4.712, 2.553, 5.92], [-4.709, 0.587, 5.898], [-7.863, 5.118, 7.645], [-1.61, 5.11, 7.711], [-4.68, 5.11, 7.712], [-7.863, 3.227, 7.725], [-4.695, 3.214, 7.748], [-1.596, 3.214, 7.748], [-0.002, 0.612, 8.505], [-6.289, 0.612, 8.506], [-0.011, 2.565, 8.639], [-6.28, 2.566, 8.64], [-3.145, 0.57, 8.69], [-3.145, 2.54, 8.736], [-9.414, 5.122, 10.248], [-6.314, 5.122, 10.249], [-6.276, 3.243, 10.476], [-0.014, 3.243, 10.474], [-3.145, 5.084, 10.568], [-3.145, 3.175, 10.581], [-7.864, 0.64, 11.18], [-4.831, 0.557, 11.313], [-1.46, 0.558, 11.312], [-7.863, 2.608, 11.381], [-4.734, 2.546, 11.588], [-1.556, 2.546, 11.586], [-0.119, 5.198, 12.99], [-6.169, 5.196, 12.992], [-7.863, 3.673, 13.231], [-7.861, 1.212, 13.753], [-2.208, 2.584, 14.23], [-4.076, 2.586, 14.233], [-6.615, 2.57, 14.35], [-9.116, 2.568, 14.346], [-3.143, 5.112, 15.079], [-7.863, 5.016, 15.431], [-5.457, 3.828, 16.069], [-0.83, 3.837, 16.076], [-5.456, 1.226, 16.091], [-0.83, 1.231, 16.088], [-7.861, 2.498, 17.063], [-3.143, 2.539, 16.972], [-4.324, 5.078, 17.887], [-9.034, 5.072, 18.022], [-6.686, 5.07, 18.02], [-1.964, 5.08, 17.886], [-5.478, 2.525, 18.873], [-0.808, 2.527, 18.869], [-3.142, 1.25, 19.758], [-7.862, 1.261, 19.804], [-3.147, 3.806, 19.753], [-7.858, 3.774, 19.81], [-5.485, 5.073, 20.692], [-0.801, 5.072, 20.69], [-1.971, 2.513, 21.6], [-6.675, 2.529, 21.626], [-4.322, 2.52, 21.606], [-9.042, 2.525, 21.616], [-3.149, 5.04, 22.544], [-7.854, 5.094, 22.543], [-0.808, 3.766, 23.437], [-5.476, 3.801, 23.472], [-0.76, 1.236, 23.422], [-5.522, 1.258, 23.446], [-3.158, 2.449, 24.327], [-7.855, 2.571, 24.351]]}}], "notes_on_the_results": {"notes": ["in cell 1 one or more of the contact's atoms have at least four N neighbours, as in their nitride, which the mixed layer's thickness can miss; the barrier is that of this reacted interface", "in its cell the two crystals have mixed, so the interface isn't abrupt: the barrier there is that of the mixed layer found, and not of the contact's own crystal and face, and the interface energy includes the heat of that reaction, as far as this thin cell and short search let it go", "the search could add or remove atoms at the chemical potentials given, as if from a reservoir, and the interface energy includes what that gained; had the two crystals been their only source, with pure elements left over or the alloy's proportions shifted, the same cells would give 0.77 J/m², or less if those elements reacted in turn"]}, "run_times": ["structure search with the learned potential PET-MAD (168 atoms): 627 s on 16 vCPUs (Intel Xeon).", "r²SCAN relaxation in our DFT code (168 atoms): 471 s on 16 vCPUs (Intel Xeon).", "r²SCAN single point in our DFT code (168 atoms): 3,363 s on 16 vCPUs (Intel Xeon)."]}